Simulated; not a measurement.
{"formula": "Hg5Re2O10", "space_group": "P2_1/c", "property": "refractive index and optical absorption", "method": {"name": "r²SCAN+rVV10 by independent particles, moved to HSE06's gap, without excitons, local fields, phonons or spin–orbit coupling", "program": "dft", "known_error": "In our tests on 54 crystals with direct gaps over 1.2 eV, it missed the refractive index measured below the gap by 3% on average, while Abbe numbers were about a quarter too high, and absorption near the edge was often only half the measured."}, "notes": ["Local fields would lower the index and the absorption most for light polarised perpendicular to its layers. In our tests on four layered semiconductors, that index less the one within the layers was 0.2 to 0.6 too high, so a large birefringence may be half the real one, and a small one many times too small or of the wrong sign. If p, d or f levels of Hg and Re form a band edge, spin–orbit coupling mixes them, which can brighten a weak or forbidden transition, though not one that parity forbids, and can shrink the spread between polarisations.", "The onsets share the error of HSE06's gap. In our tests on 25 oxides of early transition metals to which it gave 2 to 4 eV, HSE06 missed the measured gap, mostly an edge of absorption, by 0.4 eV on average, and was usually too wide.", "Coordinates of k are in the reciprocal axes of the conventional cell.", "The remaining notes are on the crystal's structure and ground state.", "The gap in r²SCAN+rVV10 is typically 20 to 30% too narrow, by our tests."], "values": {"refractive_index_at_long_wavelengths": 2.28, "electronic_permittivity": 5.19, "refractive_index_at_589_nm": 2.42, "refractive_index_at_589_nm_by_polarisation": {"at 38° from a": 2.26, "at 46° from c": 2.41, "along b": 2.59}, "birefringence_at_long_wavelengths": 0.246, "birefringence_at_589_nm": 0.334, "abbe_number": null, "onset_of_direct_absorption_at_1_per_μm_eV": 2.68, "onset_above_band_gap_eV": 0.16, "onset_of_direct_absorption_at_10_per_μm_eV": 3.27, "direct_absorption_at_589_nm_per_μm": 0, "efficiency_of_an_ideal_solar_cell_0.5_μm_thick_by_direct_absorption_percent": 8.4}, "structure": {"cell": {"a": 6.46, "b": 11.593, "c": 7.851, "beta": 98.54}, "sites": [["Hg", "2a", 0, 0, 0], ["Hg", "4e", 0.3819, 0.2198, 0.1625], ["Hg", "4e", 0.4917, 0.5874, 0.6983], ["Re", "4e", 0.1081, 0.6544, 0.0272], ["O", "4e", 0.0389, 0.5739, 0.8422], ["O", "4e", 0.1069, 0.1735, 0.3689], ["O", "4e", 0.1886, 0.7106, 0.4695], ["O", "4e", 0.3056, 0.0504, 0.0581], ["O", "4e", 0.3164, 0.5907, 0.1591]], "relaxed_in": "r²SCAN+rVV10", "starting_structure": "a calculated one from the Materials Project"}, "ground_state": {"method": "r²SCAN+rVV10", "program": "dft", "energy_above_hull_meV_per_atom": 0, "magnetic_order": "none"}, "notes_on_the_results": {"notes": ["Every transition is moved up by 0.65 eV, which makes the least direct gap 2.65 eV, as in HSE06. The band gap in HSE06 is 2.52 eV, and without phonons nothing is absorbed between the two.", "The transition across r²SCAN+rVV10's least direct gap, at a point near k = (0.01, 0, −0.1), is weak: its Kane energy 2|p|²/m is 0.63 eV, as a mean over polarisations. The first transition at that point whose mean Kane energy is 1 eV or more lies 0.24 eV higher.", "Some polarisation reaches 1 per μm at 2.65 eV, and at 3.46 eV all of them do, a spread of 0.81 eV. The first polarisation lies nearly perpendicular to the ab plane and the last along a, 87° apart.", "Up to 10 eV, the mean ε₂, smoothed by 0.1 eV, has peaks of 3.3 at 3.7 eV, 7.2 at 5.9 eV and 5.4 at 8.1 eV.", "The mean index rises by 0.1641 from 656 to 486 nm, for an Abbe number of 8.7, which doesn't count, since the crystal absorbs at or near those wavelengths.", "Sunlight (AM1.5G) offers 5.9 mA/cm² above the band gap of 2.52 eV, of which a film 500 nm thick on a mirror, with no reflection at its front, absorbs 4.1 by direct transitions. With only the radiative loss of a perfect absorber with that gap, a film's efficiency would be 8.4%."]}, "run_times": {"this_property": ["HSE06 single point with band energies (34 atoms, 18 k-points, bands at 8 k-points): 40 s on 32 vCPUs (AMD EPYC).", "r²SCAN+rVV10 single point with independent-particle optics (34 atoms, 36 k-points, 18-point k-mesh for the optics, 327 bands, k·p interpolation between the k-points): 65 s on 16 vCPUs (AMD EPYC).", "r²SCAN+rVV10 single point with independent-particle optics (34 atoms, 36 k-points, 1 k-point for the optics, 72 empty bands): 35 s on 16 vCPUs (AMD EPYC).", "Together these used 48 vCPU-minutes."]}}